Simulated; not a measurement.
{"formula": "BaNbS4", "space_group": "C2/c", "property": "optical response and colour of a metal", "method": {"name": "r²SCAN+rVV10", "program": "dft", "known_error": "In our tests on 21 metals, its reflectance near 633 nm missed the measured one by 4 percentage points in the median, but by 19 to 28 in copper, TiN and AuAl₂, and in an earlier test by 38 in VN."}, "notes": ["The spectrum is that of independent particles, without local fields or spin–orbit coupling. The free electrons' damping isn't calculated, but taken as 0.1 eV. The transitions between bands are smeared by 0.1 eV, and their lifetimes, which would smooth peaks and dips, are left out.", "A reflectance is a flat surface's at normal incidence, and the colour is that of its mirror reflection in daylight. They and ε are means over polarisations. The film is free-standing and has that mean ε, and the sunlight is AM1.5G. The sphere is far smaller than the wavelength, and a value for a range is a mean over photon energy. The dip is the lowest clear local minimum from 390 to 750 nm, and its place is only rough."], "structure": {"cell": {"a": 7.408, "b": 13.67, "c": 6.002, "beta": 96.2}, "sites": [["Ba", "4e", 0, 0.1314, 0.25], ["Nb", "4e", 0, 0.5379, 0.25], ["S", "8f", 0.0916, 0.2911, 0.6314], ["S", "8f", 0.2297, 0.4502, 0.0897]], "relaxed_in": "r²SCAN+rVV10", "starting_structure": "a calculated one from the Alexandria database"}, "values": {"unscreened_plasma_energy_of_free_electrons_eV": null, "polarisation_of_plasmon_and_onset": "none, as they are those of the mean ε", "lowest_plasmon_eV": null, "interband_onset_eV": null, "reflectance_percent": {"450 nm": 24, "550 nm": 23, "633 nm": 25, "650 nm": 25}, "permittivity_at_633_nm": {"ε1": 6.0, "ε2": 3.2}, "dip_in_reflectance": {"wavelength_nm": 550, "reflectance_percent": 23}, "interband_ε2": {"0.5 eV": 1.8, "0.75 eV": 0.41, "1 eV": 0.16, "1.25 eV": 3.3, "1.5 eV": 5.6, "2 eV": 3.1, "3 eV": 5.7, "5 eV": 6.7}, "colour_CIELAB": {"L*": 56, "a*": 3, "b*": -2, "C*": 3}, "sunlight_absorbed_by_an_opaque_piece_percent": 74, "daylight_through_a_10_nm_film_percent": 70, "width_of_hyperbolic_range_eV": 0.14, "absorption_of_a_small_sphere_in_water_um2_per_um3": {"400 to 700 nm": 7.6, "700 to 1350 nm": 2.7}, "mean_interband_ε2_from_800_to_2500_nm": 2.0}, "ground_state": {"method": "r²SCAN+rVV10", "program": "dft", "energy_above_hull_meV_per_atom": 129, "magnetic_order": "none"}, "notes_on_the_results": {"notes": ["In this method it is a semimetal, whose few free carriers depend on how the Fermi level is smeared. Their plasma energy comes out about 1.0 eV (1.4 nearly perpendicular to the ab plane, 0.8 along b and 0.5 at 5° from a), which is too rough to count as a value, and the plasmon gets none either.", "Up to 8 eV, the mean ε₂ of the transitions between bands has local peaks of 5.6 at 1.5 eV, 7.3 at 3.2 eV, 7.1 at 4.9 eV and 7.6 at 6.4 eV. It is already over 1 at 0.3 eV, the lowest energy that is looked at, so no onset is given. But it falls under 1 higher up. Counting only energies below 5 eV, it stays there longest from 0.59 eV, and that stretch ends at 1.15 eV.", "At 633 nm, depending on the polarisation, the reflectance runs from 21 to 31%, a contrast of 10 points.", "Between 0.5 and 5 eV, a small sphere of it in water absorbs with its most prominent peak at 3.64 eV, where its cross-section for each volume is 26 μm² per μm³ and ε is 1.1 + 5.3i for the polarisation that absorbs most. By 5 eV that cross-section has risen further, to 36. The sphere's plasmon needs ε₁ near −3.5 and a small ε₂.", "From 0.37 eV to 0.51 eV the crystal is hyperbolic: ε₁ is negative for one polarisation and positive for another, and in both larger in size than ε₂. The loss matters least at 0.44 eV, where ε is −9.3 + 6.7i along c and 4.3 + 1.8i perpendicular to the bc plane. Its lower end is set by the positive ε₁, and just beyond it ε is 3.2 + 3.4i perpendicular to the bc plane. Its upper end is set by the negative ε₁, and just beyond it ε is −3.1 + 3.4i along c."]}, "run_times": {"this_property": ["r²SCAN+rVV10 single point with independent-particle optics (12 atoms, 252 k-points, 152 bands, k·p interpolation between the k-points): 50 s on 16 vCPUs (AMD EPYC)."]}}